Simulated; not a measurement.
{"formula": "CuSbAs2", "space_group": "I-42d", "property": "a calculation that gave no result", "of": {"calculation": "a search for hops corrected by DFT", "settings": {"ion": "As", "by": "interstitial", "directions": 1}}, "method": {"name": "a search for hops corrected by DFT, for the crystal as relaxed in r²SCAN+rVV10", "program": "UPET 0.3.1, and the DFT code"}, "structure": {"cell": {"a": 5.745, "c": 11.568}, "sites": [["Cu", "4a", 0, 0, 0], ["Sb", "4b", 0, 0, 0.5], ["As", "8d", 0.2059, 0.25, 0.125]], "relaxed_in": "r²SCAN+rVV10", "starting_structure": "a calculated one from the Alexandria database"}, "ground_state": {"method": "r²SCAN+rVV10", "program": "dft", "energy_above_hull_meV_per_atom": 67, "magnetic_order": "none"}, "notes_on_the_results": {"notes": ["No barrier is given for interstitial As, since one candidate hop's saddle wasn't reached or wasn't sought, and the learned potential's rough energy halfway along it, 0.47 eV in this supercell, leaves open that this hop gives a lower path, once 0.05 eV is allowed for that energy's error. The search ran in the learned potential PET-MAD, in a supercell of 64 atoms that repeats every 11.5 Å, with the crystal's lattice held. The interstitial is neutral, since the crystal is a metal. As the potential relaxes it, without DFT, the interstitial can rest in several forms. The lowest turned up only along one of the paths, and is a pair of As atoms 2.40 Å apart that share one As site. Form A, which is 0.22 eV higher, is a pair of As atoms 2.39 Å apart that share one As site. Form B, which is 0.36 eV higher, is a pair of As atoms 2.37 Å apart that share one As site (1 atom of Cu has moved 1.0 Å). Form C, which is 0.41 eV higher, is spread out, with 3 As atoms off their sites in place of 2, whose sites span 4.27 Å. Form D, which is 0.43 eV higher, is a pair of As atoms 2.54 Å apart that share one As site. Energies are counted from the interstitial's lowest form, and the potential's values, with the same correction for the cell's size, are in brackets. Those values, all of the potential's other figures below and the lengths of the hops come from structures that the potential relaxed and DFT didn't. The interstitial's hops calculated in r²SCAN+rVV10 are one from form D to form D, in which 4 atoms move, but not in step, by 1.76, 1.76, 0.98 and 0.98 Å, with its saddle at 0.65 eV (0.78); one from form C to form C, in which 4 atoms move, but not in step, by 1.89, 1.89, 0.96 and 0.96 Å, at 0.66 eV (0.78); one from form C to form D, in which 4 atoms move, but not in step, by 1.89, 1.75, 0.98 and 0.96 Å, at 0.66 eV (0.78); one from form A to form C, in which 4 atoms move, but not in step, by 1.64, 1.32, 0.96 and 0.84 Å, at 0.77 eV (0.69); one from form B to form D, in which 3 atoms move, but not in step, by 1.52, 1.16 and 0.98 Å, at 0.77 eV (0.70); one from form A to form D, in which 3 atoms move, but not in step, by 1.65, 1.32 and 0.98 Å, at 0.77 eV (0.68); one from form B to form C, in which 4 atoms move, but not in step, by 1.53, 1.16, 0.96 and 0.84 Å, at 0.77 eV (0.69); one from form A to form B, in which 3 atoms move together, by 2.74, 1.33 and 1.16 Å, at 0.78 eV (0.77). The potential's own energies, on structures that it relaxed and DFT didn't, give 0.77 eV. Taken as they stand, DFT's give a path along c at 0.77 eV, which includes +0.03 eV for the cell's size, from structures that the potential relaxed and DFT didn't. That figure is at best an upper limit, and doesn't count as a value. In the supercell the potential has 0.80 eV for the saddle that limits its own easiest path, and on the same structures, with no atom moved, a second potential, PET-OMat, has 0.58 eV."]}, "run_times": {"this_calculation": ["The learned potential PET-MAD, relaxations and nudged elastic bands for an interstitial's hops, then single points of the smaller cell in PET-OMat (65 atoms, at least 21 paths, minima and saddles relaxed again with 321 atoms): 3.8 h on 16 vCPUs (AMD EPYC).", "The learned potential PET-MAD, finite-difference Hessian to precondition DFT's steps, 9 runs (65 atoms): 46 to 61 s each on 4 vCPUs (AMD EPYC), summing to 7.9 min.", "r²SCAN+rVV10 single point, 18 runs (65 atoms, 36 k-points): 2.0 to 3.1 min each on 16 vCPUs (AMD EPYC), summing to 45 min.", "Together these used 74 vCPU-hours."]}}